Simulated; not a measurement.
{"material": "RhO₂ on AlGaN₂(10-10)", "family": "contacts to nitride semiconductors", "design": {"semiconductor": "AlGaN2", "face": "(10-10)", "contact": "RhO2"}, "name": "RhO₂ on AlGaN₂(10-10)", "semiconductor": "AlGaN2", "semiconductor_face": "(10-10)", "contact": "RhO2", "contact_structure": "relaxed from COD 1538934", "contact_space_group": "P4_2/mnm", "spin": "none, so any magnetic order is left out", "terminating_element": null, "segregated_element": null, "method": "Periodic cells of alternating semiconductor and contact, each with two interfaces and its own orientation of the contact, which takes the strain. The learned potential PET-MAD chose each cell's endings and arrangement. Our DFT code then relaxed all but the semiconductor's middle in r²SCAN (PAW, 480 eV). A barrier joins r²SCAN's Fermi level to the bulk's HSE06 band edges through the electrostatic potential in that middle, with spin–orbit coupling in the valence edge. It is the named face's, and the interface energy is the mean of that face's and the opposite one's. The interface energy is against the bulk semiconductor and the strained contact, whose strain energy is the learned potential's, at the chemical potentials given, which are in the middle of any range that is left free, and against the pure element for any added atoms. That with no reservoir has each cell at the potentials that favour it least, of those that the two crystals allow with the difference between the two mixed elements held as given. A relaxation has settled once its forces are under 0.12 eV/Å and the next step promises under 0.03 eV, or once they are under 0.35 eV/Å and two steps have gained under 0.03 eV.", "check_against_measurements": {"summary": "This method failed its comparison with measurements on such contacts. Against published electron barriers of 13 contacts on GaN and AlN, it was 1.16 eV off (root mean square), though studies of n-type and p-type layers differ by more than that among themselves. Within one study, the difference between two contacts was 1.00 eV off, which is worse than the 0.42 eV of predicting none. AlGaN₂, BN, most compounds and interface energies are unchecked. That comparison came before the search was made to favour stoichiometric faces, and a rerun of most of its cases was still worse than predicting none. The calculated gaps of GaN and AlN are 3.15 and 5.61 eV, against a measured 3.43 (Liu et al., MRS Proceedings) and 6.02 (Physical Review B 82, 075208, 2010). So these values are this method's, and aren't known to be a real contact's.", "properties": {}}, "notes": ["this face is nonpolar, but the ordered crystal's two sides differ, so the barrier is one side's, and is rough, as the potential's slope in the semiconductor's middle is followed in a straight line to the face", "every interface is clean and at 0 K; the search lets the outer 3 to 4 Å of each crystal mix, which for a reactive metal can take up most or all of the contact, as that may be only 11 Å thick", "the search is short and can miss the lowest arrangement, and the barriers have no image lowering or band bending", "the k-mesh is shifted to leave out the zone's centre, so states at a band's very edge aren't sampled; a negative barrier means that the Fermi level lies in the band, and its size is rough", "VASP supplied the band edges' small steps from the k-mesh to the true extrema, and the spin–orbit shift", "the two mixed elements' chemical potentials differ as the energies of formation of AlN and GaN do, or as nearly as the contact allows", "in choosing the cells, any more or less N than a stoichiometric face has was priced at whichever end of the semiconductor's range of chemical potentials favours it least", "AlGaN₂ is an ordered crystal, which stands for the alloy with equal parts"], "caution": "Some of these results are doubtful; see the notes after them.", "electron_barrier_eV": 2.32, "hole_barrier_eV": 1.86, "hse06_band_gap_eV": 4.18, "interface_energy_J_per_m2": -0.97, "interface_energy_with_no_reservoir_J_per_m2": 0.33, "values_are": "means over the cells", "cells_without_a_result": 0, "barrier_standard_error_eV": 0.26, "barrier_standard_error_is": "from these cells' scatter", "chemical_potentials_against_the_elements_eV": {"Al": -2.6, "Ga": -0.65, "N": -0.65, "Rh": -1.43, "O": -0.71}, "cells": [{"contact_face": "(101)", "contact_strains_percent": [5.2, -6.4], "area_angstrom2": 48.1, "formula": "Al27Ga25N46O40Rh16", "electron_barrier_eV": 1.88, "hole_barrier_eV": 2.31, "interface_energy_J_per_m2": -1.25, "rough_electron_barrier_at_the_opposite_face_eV": 2.65, "k_mesh": [6, 4, 1], "largest_force_eV_per_angstrom": 0.075, "relaxation_settled": true, "thickest_mixed_layer_angstrom": 2.1, "contact_atoms": 56, "contact_atoms_over_3.6_angstrom_from_the_semiconductors": 27, "structure_from_the_learned_potential": {"lattice_angstrom": [[0.0, 5.098, 0.0], [-9.436, 0.0, 0.0], [1.523, 0.157, 34.288]], "species": ["O", "O", "O", "O", "Rh", "Rh", "Rh", "Rh", "O", "O", "O", "O", "Al", "O", "O", "O", "Al", "Al", "Al", "N", "O", "N", "N", "Ga", "Ga", "N", "Ga", "Al", "Al", "Al", "N", "N", "N", "N", "N", "N", "Ga", "Ga", "Ga", "Al", "N", "Al", "N", "Al", "N", "Ga", "N", "Ga", "N", "Ga", "N", "Al", "N", "Al", "N", "Al", "N", "Ga", "N", "Ga", "N", "Ga", "N", "Al", "N", "Al", "N", "Al", "N", "Ga", "N", "Ga", "N", "Ga", "N", "Al", "N", "Al", "N", "Al", "N", "Ga", "N", "Ga", "N", "Ga", "N", "Al", "N", "Al", "N", "Al", "N", "Ga", "N", "Ga", "N", "Ga", "N", "Al", "Al", "Al", "N", "N", "N", "N", "N", "Ga", "N", "Ga", "Ga", "Al", "O", "Al", "Ga", "O", "O", "O", "O", "O", "O", "O", "Rh", "Rh", "Rh", "Rh", "O", "O", "O", "O", "O", "O", "O", "O", "Rh", "Rh", "Rh", "Rh", "O", "O", "O", "O", "O", "O", "O", "O", "Rh", "Rh", "Rh", "Rh", "O", "O", "O", "O"], "cartesian_positions_angstrom": [[-7.542, 0.899, -15.058], [-8.369, 3.453, -15.074], [-2.747, 0.825, -15.039], [-3.624, 3.422, -14.899], [-4.412, 1.594, -14.408], [-6.827, 4.341, -14.366], [-9.15, 1.832, -14.361], [-1.867, 4.342, -14.312], [-1.222, 2.698, -13.692], [-5.826, 2.738, -13.589], [-0.48, 0.262, -13.432], [-5.3, 0.072, -13.421], [-4.312, 3.676, -13.171], [-7.606, 4.933, -12.667], [-2.927, 4.635, -12.639], [-3.68, 2.357, -11.946], [-9.204, 5.024, -11.732], [-3.134, 0.702, -11.406], [-6.405, 5.092, -11.368], [-9.369, 3.235, -11.381], [-6.301, 3.322, -11.031], [-1.548, 0.681, -10.467], [-4.781, 0.512, -10.44], [-7.912, 2.551, -10.425], [-1.263, 2.53, -10.388], [-7.881, 0.653, -10.366], [-4.851, 2.436, -10.383], [-1.565, 5.14, -8.684], [-4.729, 5.069, -8.634], [-7.882, 5.12, -8.618], [-1.583, 3.244, -8.651], [-4.688, 3.177, -8.639], [-7.868, 3.227, -8.588], [-3.148, 0.571, -7.741], [-6.285, 0.572, -7.709], [-0.022, 0.6, -7.707], [-3.127, 2.528, -7.726], [-6.3, 2.535, -7.709], [-9.429, 2.561, -7.696], [-6.29, 0.008, -5.9], [-6.286, 3.21, -5.901], [-3.143, 0.009, -5.914], [-3.143, 3.208, -5.914], [-9.441, 0.017, -5.901], [-9.442, 3.22, -5.892], [-7.864, 2.55, -4.994], [-7.864, 0.584, -4.994], [-4.718, 2.55, -4.994], [-4.718, 0.584, -4.994], [-1.573, 2.55, -4.994], [-1.573, 0.584, -4.994], [-4.718, 0.012, -3.178], [-4.718, 3.217, -3.178], [-1.573, 0.012, -3.178], [-1.573, 3.217, -3.178], [-7.864, 0.012, -3.178], [-7.864, 3.217, -3.178], [-6.291, 2.55, -2.27], [-6.291, 0.584, -2.27], [-3.145, 2.55, -2.27], [-3.145, 0.584, -2.27], [-9.436, 2.55, -2.27], [-9.436, 0.584, -2.27], [-3.145, 0.012, -0.454], [-3.145, 3.217, -0.454], [-9.436, 0.012, -0.454], [-9.436, 3.217, -0.454], [-6.291, 0.012, -0.454], [-6.291, 3.217, -0.454], [-4.718, 2.55, 0.454], [-4.718, 0.584, 0.454], [-1.573, 2.55, 0.454], [-1.573, 0.584, 0.454], [-7.864, 2.55, 0.454], [-7.864, 0.584, 0.454], [-1.573, 0.012, 2.27], [-1.573, 3.217, 2.27], [-7.864, 0.012, 2.27], [-7.864, 3.217, 2.27], [-4.718, 0.012, 2.27], [-4.718, 3.217, 2.27], [-3.145, 2.55, 3.178], [-3.145, 0.584, 3.178], [-9.436, 2.55, 3.178], [-9.436, 0.584, 3.178], [-6.291, 2.55, 3.178], [-6.291, 0.584, 3.178], [-9.436, 0.012, 4.994], [-9.436, 3.217, 4.994], [-6.291, 0.012, 4.994], [-6.291, 3.217, 4.994], [-3.145, 0.012, 4.994], [-3.145, 3.217, 4.994], [-1.576, 2.553, 5.939], [-1.573, 0.595, 5.846], [-7.876, 2.567, 5.887], [-7.858, 0.609, 5.87], [-4.703, 2.531, 5.894], [-4.723, 0.566, 5.917], [-1.567, 5.136, 7.634], [-7.88, 5.187, 7.669], [-4.695, 5.057, 7.745], [-7.851, 3.296, 7.75], [-4.704, 3.171, 7.775], [-1.61, 3.248, 7.793], [-0.035, 0.801, 8.408], [-3.092, 0.512, 8.499], [-6.304, 2.455, 8.437], [-6.299, 0.576, 8.574], [0.004, 2.763, 8.723], [-3.16, 2.444, 8.736], [-9.416, 0.484, 10.194], [-9.32, 3.842, 10.315], [-6.419, 0.168, 10.449], [-3.047, 0.137, 10.45], [-4.728, 4.493, 10.561], [-3.618, 1.993, 10.526], [-7.937, 1.316, 10.571], [-1.346, 0.941, 11.256], [-6.806, 3.786, 11.645], [-2.193, 3.782, 11.637], [-5.916, 1.162, 11.866], [-0.532, 4.404, 12.338], [-2.864, 2.125, 12.356], [-7.539, 2.005, 12.439], [-5.201, 4.551, 12.524], [-9.209, 2.815, 13.079], [-3.558, 0.378, 13.06], [-4.425, 2.89, 13.119], [-8.308, 0.318, 13.081], [-6.828, 2.013, 14.288], [-2.072, 1.981, 14.207], [-5.938, 4.516, 14.325], [-1.204, 4.535, 14.203], [-2.809, 0.297, 14.89], [-7.566, 0.291, 14.913], [-5.174, 2.818, 14.955], [-0.486, 2.828, 14.911], [-4.42, 1.137, 15.603], [-9.16, 1.162, 15.599], [-3.551, 3.697, 15.598], [-8.328, 3.713, 15.582], [-6.808, 0.223, 16.733], [-2.066, 0.201, 16.732], [-5.937, 2.764, 16.76], [-1.231, 2.763, 16.764], [-2.841, 3.638, 17.438], [-7.55, 3.648, 17.401], [-5.207, 1.072, 17.434], [-0.48, 1.076, 17.436], [-4.446, 4.491, 18.123], [-9.114, 4.506, 18.117], [-3.58, 1.922, 18.078], [-8.291, 1.948, 18.084]]}, "structure_relaxed_in_r2scan": {"lattice_angstrom": [[0.0, 5.098, 0.0], [-9.436, 0.0, 0.0], [1.505, 0.191, 34.308]], "species": ["O", "O", "O", "O", "Rh", "Rh", "Rh", "Rh", "O", "O", "O", "O", "Al", "O", "O", "O", "Al", "Al", "Al", "N", "O", "N", "N", "Ga", "Ga", "N", "Ga", "Al", "Al", "Al", "N", "N", "N", "N", "N", "N", "Ga", "Ga", "Ga", "Al", "N", "Al", "N", "Al", "N", "Ga", "N", "Ga", "N", "Ga", "N", "Al", "N", "Al", "N", "Al", "N", "Ga", "N", "Ga", "N", "Ga", "N", "Al", "N", "Al", "N", "Al", "N", "Ga", "N", "Ga", "N", "Ga", "N", "Al", "N", "Al", "N", "Al", "N", "Ga", "N", "Ga", "N", "Ga", "N", "Al", "N", "Al", "N", "Al", "N", "Ga", "N", "Ga", "N", "Ga", "N", "Al", "Al", "Al", "N", "N", "N", "N", "N", "Ga", "N", "Ga", "Ga", "Al", "O", "Al", "Ga", "O", "O", "O", "O", "O", "O", "O", "Rh", "Rh", "Rh", "Rh", "O", "O", "O", "O", "O", "O", "O", "O", "Rh", "Rh", "Rh", "Rh", "O", "O", "O", "O", "O", "O", "O", "O", "Rh", "Rh", "Rh", "Rh", "O", "O", "O", "O"], "cartesian_positions_angstrom": [[-7.543, 0.852, -15.049], [-8.318, 3.383, -15.106], [-2.779, 0.732, -15.08], [-3.606, 3.37, -14.88], [-4.408, 1.554, -14.394], [-6.828, 4.296, -14.337], [-9.144, 1.819, -14.352], [-1.849, 4.329, -14.296], [-1.192, 2.714, -13.646], [-5.784, 2.698, -13.526], [-0.501, 0.282, -13.424], [-5.316, 0.053, -13.36], [-4.29, 3.67, -13.146], [-7.635, 4.915, -12.665], [-2.936, 4.687, -12.651], [-3.589, 2.432, -11.824], [-9.226, 5.042, -11.694], [-3.125, 0.711, -11.379], [-6.394, 5.101, -11.402], [-9.38, 3.245, -11.372], [-6.296, 3.339, -11.021], [-1.516, 0.668, -10.471], [-4.782, 0.529, -10.436], [-7.915, 2.564, -10.426], [-1.306, 2.543, -10.417], [-7.866, 0.667, -10.377], [-4.855, 2.452, -10.356], [-1.56, 5.14, -8.681], [-4.732, 5.079, -8.629], [-7.878, 5.132, -8.625], [-1.592, 3.244, -8.659], [-4.694, 3.19, -8.618], [-7.87, 3.238, -8.585], [-3.145, 0.579, -7.74], [-6.287, 0.584, -7.704], [-0.018, 0.606, -7.706], [-3.128, 2.534, -7.719], [-6.306, 2.543, -7.704], [-9.436, 2.565, -7.707], [-6.291, 0.01, -5.9], [-6.287, 3.214, -5.894], [-3.142, 0.01, -5.915], [-3.143, 3.21, -5.907], [-9.441, 0.017, -5.905], [-9.442, 3.22, -5.894], [-7.864, 2.55, -4.994], [-7.864, 0.584, -4.994], [-4.718, 2.55, -4.994], [-4.718, 0.584, -4.994], [-1.573, 2.55, -4.994], [-1.573, 0.584, -4.994], [-4.718, 0.012, -3.178], [-4.718, 3.217, -3.178], [-1.573, 0.012, -3.178], [-1.573, 3.217, -3.178], [-7.864, 0.012, -3.178], [-7.864, 3.217, -3.178], [-6.291, 2.55, -2.27], [-6.291, 0.584, -2.27], [-3.145, 2.55, -2.27], [-3.145, 0.584, -2.27], [-9.436, 2.55, -2.27], [-9.436, 0.584, -2.27], [-3.145, 0.012, -0.454], [-3.145, 3.217, -0.454], [-9.436, 0.012, -0.454], [-9.436, 3.217, -0.454], [-6.291, 0.012, -0.454], [-6.291, 3.217, -0.454], [-4.718, 2.55, 0.454], [-4.718, 0.584, 0.454], [-1.573, 2.55, 0.454], [-1.573, 0.584, 0.454], [-7.864, 2.55, 0.454], [-7.864, 0.584, 0.454], [-1.573, 0.012, 2.27], [-1.573, 3.217, 2.27], [-7.864, 0.012, 2.27], [-7.864, 3.217, 2.27], [-4.718, 0.012, 2.27], [-4.718, 3.217, 2.27], [-3.145, 2.55, 3.178], [-3.145, 0.584, 3.178], [-9.436, 2.55, 3.178], [-9.436, 0.584, 3.178], [-6.291, 2.55, 3.178], [-6.291, 0.584, 3.178], [-9.436, 0.012, 4.994], [-9.436, 3.217, 4.994], [-6.291, 0.012, 4.994], [-6.291, 3.217, 4.994], [-3.145, 0.012, 4.994], [-3.145, 3.217, 4.994], [-1.576, 2.555, 5.938], [-1.572, 0.599, 5.839], [-7.873, 2.567, 5.889], [-7.858, 0.612, 5.866], [-4.707, 2.53, 5.9], [-4.722, 0.57, 5.909], [-1.566, 5.141, 7.629], [-7.878, 5.193, 7.669], [-4.695, 5.058, 7.737], [-7.845, 3.3, 7.741], [-4.713, 3.171, 7.773], [-1.612, 3.253, 7.785], [-0.034, 0.812, 8.401], [-3.092, 0.523, 8.479], [-6.309, 2.471, 8.481], [-6.294, 0.583, 8.564], [0.005, 2.77, 8.71], [-3.165, 2.454, 8.732], [-9.41, 0.485, 10.192], [-9.298, 3.846, 10.297], [-6.413, 0.166, 10.444], [-3.037, 0.134, 10.431], [-4.714, 4.494, 10.555], [-3.622, 1.984, 10.512], [-7.925, 1.312, 10.558], [-1.356, 0.93, 11.241], [-6.791, 3.762, 11.618], [-2.162, 3.735, 11.58], [-5.892, 1.162, 11.848], [-0.52, 4.389, 12.326], [-2.871, 2.114, 12.348], [-7.529, 1.989, 12.428], [-5.202, 4.549, 12.514], [-9.214, 2.803, 13.071], [-3.593, 0.398, 13.095], [-4.39, 2.924, 13.156], [-8.322, 0.322, 13.096], [-6.82, 1.992, 14.282], [-2.054, 1.931, 14.179], [-5.955, 4.488, 14.31], [-1.236, 4.493, 14.178], [-2.815, 0.286, 14.898], [-7.57, 0.285, 14.917], [-5.18, 2.807, 14.965], [-0.499, 2.815, 14.911], [-4.405, 1.146, 15.632], [-9.14, 1.183, 15.621], [-3.578, 3.708, 15.639], [-8.36, 3.728, 15.611], [-6.782, 0.182, 16.724], [-2.033, 0.151, 16.712], [-5.972, 2.717, 16.748], [-1.272, 2.718, 16.756], [-2.846, 3.638, 17.469], [-7.556, 3.63, 17.409], [-5.214, 1.055, 17.462], [-0.488, 1.058, 17.44], [-4.413, 4.514, 18.186], [-9.086, 4.521, 18.161], [-3.614, 1.956, 18.136], [-8.309, 1.944, 18.124]]}}, {"contact_face": "(101)", "contact_strains_percent": [5.2, -6.4], "area_angstrom2": 48.1, "formula": "Al31Ga31N57O39Rh16", "electron_barrier_eV": 2.77, "hole_barrier_eV": 1.41, "interface_energy_J_per_m2": -0.84, "rough_electron_barrier_at_the_opposite_face_eV": 1.78, "k_mesh": [6, 4, 1], "largest_force_eV_per_angstrom": 0.111, "relaxation_settled": true, "thickest_mixed_layer_angstrom": 2.0, "contact_atoms": 55, "contact_atoms_over_3.6_angstrom_from_the_semiconductors": 21, "structure_from_the_learned_potential": {"lattice_angstrom": [[0.0, 5.098, 0.0], [-9.436, 0.0, 0.0], [1.662, 1.415, 39.105]], "species": ["O", "O", "O", "Rh", "Rh", "Rh", "Rh", "O", "O", "O", "Ga", "O", "O", "O", "O", "Ga", "Ga", "N", "Ga", "O", "O", "N", "Al", "N", "N", "Al", "Al", "Ga", "N", "Ga", "N", "Ga", "N", "N", "Al", "N", "N", "Al", "Al", "N", "N", "N", "Ga", "Ga", "Ga", "Al", "N", "Al", "N", "Al", "N", "Ga", "N", "Ga", "N", "Ga", "N", "Al", "N", "Al", "N", "Al", "N", "Ga", "N", "Ga", "N", "Ga", "N", "Al", "N", "Al", "N", "Al", "N", "Ga", "N", "Ga", "N", "Ga", "N", "Al", "N", "Al", "N", "Al", "N", "Ga", "N", "Ga", "N", "Ga", "N", "Al", "N", "Al", "N", "Al", "N", "Ga", "N", "Ga", "N", "Ga", "N", "N", "Al", "Al", "Al", "N", "N", "N", "N", "Ga", "Ga", "Ga", "N", "Al", "N", "N", "Al", "N", "Al", "Ga", "N", "N", "Ga", "Ga", "N", "O", "O", "Al", "Al", "O", "Al", "N", "O", "O", "O", "Al", "O", "N", "O", "Rh", "Rh", "Rh", "Rh", "O", "O", "O", "O", "O", "O", "O", "Rh", "Rh", "Rh", "Rh", "O", "O", "O", "O", "O", "O", "O", "O", "Rh", "Rh", "Rh", "Rh", "O", "O", "O", "O"], "cartesian_positions_angstrom": [[-1.84, 4.766, -16.493], [-2.999, 2.251, -16.459], [-6.346, 3.894, -16.373], [-8.148, 3.12, -15.946], [-3.516, 4.116, -15.944], [-5.148, 2.07, -15.909], [-1.354, 1.374, -15.794], [-6.956, 1.54, -15.24], [-4.592, 0.416, -15.131], [-0.443, 2.887, -15.0], [-6.372, 4.886, -14.652], [-5.005, 2.971, -14.028], [-2.509, 4.31, -14.01], [-7.681, 3.575, -13.881], [-2.289, 1.428, -13.818], [-9.355, 2.645, -13.235], [-3.383, 2.818, -13.224], [-2.797, 0.262, -13.182], [-6.494, 2.334, -13.106], [-9.13, 0.867, -12.953], [-6.175, 0.534, -12.895], [-0.035, 3.304, -11.441], [-9.379, 0.1, -11.401], [-3.197, 3.174, -11.396], [-6.32, 3.133, -11.344], [-3.094, 5.068, -11.28], [-6.288, 5.016, -11.255], [-1.561, 2.561, -10.494], [-1.545, 0.611, -10.449], [-7.913, 2.538, -10.434], [-4.677, 0.536, -10.432], [-4.753, 2.49, -10.42], [-7.844, 0.578, -10.386], [-1.578, 3.217, -8.673], [-1.556, 5.114, -8.625], [-4.722, 3.192, -8.633], [-7.88, 3.208, -8.629], [-7.866, 5.102, -8.594], [-4.703, 5.085, -8.597], [-3.132, 0.577, -7.72], [-6.281, 0.573, -7.713], [-0.003, 0.587, -7.707], [-3.138, 2.542, -7.724], [-0.014, 2.549, -7.717], [-6.301, 2.537, -7.714], [-6.289, 0.007, -5.891], [-6.292, 3.21, -5.908], [-3.141, 0.008, -5.896], [-3.144, 3.21, -5.914], [-9.438, 0.01, -5.891], [-9.44, 3.214, -5.908], [-7.864, 2.55, -4.994], [-7.864, 0.584, -4.994], [-4.718, 2.55, -4.994], [-4.718, 0.584, -4.994], [-1.573, 2.55, -4.994], [-1.573, 0.584, -4.994], [-4.718, 0.012, -3.178], [-4.718, 3.217, -3.178], [-1.573, 0.012, -3.178], [-1.573, 3.217, -3.178], [-7.864, 0.012, -3.178], [-7.864, 3.217, -3.178], [-6.291, 2.55, -2.27], [-6.291, 0.584, -2.27], [-3.145, 2.55, -2.27], [-3.145, 0.584, -2.27], [-9.436, 2.55, -2.27], [-9.436, 0.584, -2.27], [-3.145, 0.012, -0.454], [-3.145, 3.217, -0.454], [-9.436, 0.012, -0.454], [-9.436, 3.217, -0.454], [-6.291, 0.012, -0.454], [-6.291, 3.217, -0.454], [-4.718, 2.55, 0.454], [-4.718, 0.584, 0.454], [-1.573, 2.55, 0.454], [-1.573, 0.584, 0.454], [-7.864, 2.55, 0.454], [-7.864, 0.584, 0.454], [-1.573, 0.012, 2.27], [-1.573, 3.217, 2.27], [-7.864, 0.012, 2.27], [-7.864, 3.217, 2.27], [-4.718, 0.012, 2.27], [-4.718, 3.217, 2.27], [-3.145, 2.55, 3.178], [-3.145, 0.584, 3.178], [-9.436, 2.55, 3.178], [-9.436, 0.584, 3.178], [-6.291, 2.55, 3.178], [-6.291, 0.584, 3.178], [-9.436, 0.012, 4.994], [-9.436, 3.217, 4.994], [-6.291, 0.012, 4.994], [-6.291, 3.217, 4.994], [-3.145, 0.012, 4.994], [-3.145, 3.217, 4.994], [-1.575, 2.555, 5.901], [-1.578, 0.591, 5.894], [-7.857, 2.552, 5.915], [-7.856, 0.584, 5.908], [-4.722, 2.55, 5.889], [-4.72, 0.591, 5.897], [-4.732, 3.23, 7.681], [-1.59, 5.118, 7.708], [-4.722, 5.119, 7.716], [-7.834, 5.103, 7.728], [-1.582, 3.222, 7.72], [-7.845, 3.202, 7.746], [-9.438, 0.571, 8.569], [-3.163, 0.629, 8.617], [-0.014, 2.521, 8.607], [-3.177, 2.578, 8.612], [-6.244, 2.555, 8.658], [-6.262, 0.582, 8.678], [-9.413, 5.064, 10.347], [-3.306, 3.302, 10.355], [-9.404, 3.148, 10.43], [-3.22, 0.091, 10.436], [-6.204, 3.202, 10.498], [-6.245, 5.089, 10.53], [-7.808, 2.472, 11.196], [-7.903, 0.491, 11.234], [-1.555, 0.177, 11.301], [-1.656, 3.272, 11.349], [-4.624, 2.588, 11.552], [-4.701, 0.64, 11.563], [-2.373, 2.47, 12.777], [-7.395, 2.22, 12.997], [-1.666, 0.92, 12.987], [-8.065, 0.601, 13.092], [-4.906, 3.443, 13.345], [-4.473, 0.101, 13.42], [-0.325, 3.635, 13.81], [-0.143, 0.995, 13.886], [-2.802, 5.153, 13.984], [-7.151, 4.586, 14.037], [-6.491, 2.898, 14.285], [-5.235, 1.208, 14.663], [-0.649, 3.52, 14.88], [-7.416, 2.035, 15.748], [-4.474, 2.925, 15.61], [-0.015, 1.802, 15.833], [-1.922, 5.028, 15.841], [-6.528, 0.126, 15.825], [-2.18, 1.801, 16.245], [-3.678, 4.505, 16.391], [-8.358, 4.836, 16.445], [-4.945, 2.72, 17.518], [-0.154, 2.622, 17.612], [-5.829, 5.34, 17.616], [-1.164, 5.158, 17.668], [-6.553, 1.882, 18.254], [-1.823, 1.817, 18.268], [-8.906, 4.393, 18.242], [-4.242, 4.41, 18.277], [-7.279, 3.572, 18.848], [-2.602, 3.536, 18.872], [-8.162, 0.981, 18.94], [-3.523, 1.037, 18.91], [-5.008, 4.461, 20.121], [-0.195, 4.43, 20.108], [-5.899, 1.913, 20.12], [-1.109, 1.908, 20.095], [-6.645, 3.656, 20.785], [-1.862, 3.613, 20.68], [-8.922, 1.052, 20.784], [-4.236, 1.018, 20.778], [-7.307, 5.29, 21.551], [-2.55, 5.355, 21.317], [-8.185, 2.732, 21.558], [-3.515, 2.772, 21.384]]}, "structure_relaxed_in_r2scan": {"lattice_angstrom": [[0.0, 5.098, 0.0], [-9.436, 0.0, 0.0], [1.766, 1.424, 39.121]], "species": ["O", "O", "O", "Rh", "Rh", "Rh", "Rh", "O", "O", "O", "Ga", "O", "O", "O", "O", "Ga", "Ga", "N", "Ga", "O", "O", "N", "Al", "N", "N", "Al", "Al", "Ga", "N", "Ga", "N", "Ga", "N", "N", "Al", "N", "N", "Al", "Al", "N", "N", "N", "Ga", "Ga", "Ga", "Al", "N", "Al", "N", "Al", "N", "Ga", "N", "Ga", "N", "Ga", "N", "Al", "N", "Al", "N", "Al", "N", "Ga", "N", "Ga", "N", "Ga", "N", "Al", "N", "Al", "N", "Al", "N", "Ga", "N", "Ga", "N", "Ga", "N", "Al", "N", "Al", "N", "Al", "N", "Ga", "N", "Ga", "N", "Ga", "N", "Al", "N", "Al", "N", "Al", "N", "Ga", "N", "Ga", "N", "Ga", "N", "N", "Al", "Al", "Al", "N", "N", "N", "N", "Ga", "Ga", "Ga", "N", "Al", "N", "N", "Al", "N", "Al", "Ga", "N", "N", "Ga", "Ga", "N", "O", "O", "Al", "Al", "O", "Al", "N", "O", "O", "O", "Al", "O", "N", "O", "Rh", "Rh", "Rh", "Rh", "O", "O", "O", "O", "O", "O", "O", "Rh", "Rh", "Rh", "Rh", "O", "O", "O", "O", "O", "O", "O", "O", "Rh", "Rh", "Rh", "Rh", "O", "O", "O", "O"], "cartesian_positions_angstrom": [[-1.893, 4.775, -16.542], [-3.009, 2.24, -16.496], [-6.376, 3.927, -16.39], [-8.172, 3.164, -15.979], [-3.539, 4.109, -15.944], [-5.174, 2.062, -15.919], [-1.382, 1.378, -15.822], [-6.961, 1.561, -15.204], [-4.602, 0.422, -15.137], [-0.436, 2.858, -15.027], [-6.41, 4.909, -14.646], [-4.999, 2.988, -14.042], [-2.505, 4.325, -14.014], [-7.69, 3.617, -13.846], [-2.271, 1.446, -13.817], [-9.346, 2.67, -13.249], [-3.373, 2.832, -13.231], [-2.807, 0.285, -13.19], [-6.493, 2.353, -13.125], [-9.089, 0.91, -12.915], [-6.144, 0.559, -12.887], [-0.037, 3.321, -11.439], [-9.369, 0.112, -11.397], [-3.202, 3.188, -11.391], [-6.314, 3.145, -11.346], [-3.088, 5.084, -11.296], [-6.282, 5.029, -11.264], [-1.562, 2.572, -10.502], [-1.539, 0.622, -10.442], [-7.909, 2.547, -10.448], [-4.671, 0.544, -10.422], [-4.753, 2.497, -10.426], [-7.832, 0.587, -10.376], [-1.578, 3.222, -8.673], [-1.554, 5.12, -8.627], [-4.721, 3.196, -8.631], [-7.879, 3.211, -8.632], [-7.863, 5.106, -8.594], [-4.701, 5.09, -8.6], [-3.13, 0.582, -7.715], [-6.278, 0.576, -7.706], [-0.0, 0.591, -7.704], [-3.137, 2.544, -7.727], [-0.014, 2.552, -7.722], [-6.3, 2.538, -7.718], [-6.289, 0.007, -5.891], [-6.292, 3.21, -5.909], [-3.142, 0.009, -5.896], [-3.144, 3.21, -5.915], [-9.438, 0.011, -5.892], [-9.44, 3.214, -5.91], [-7.864, 2.55, -4.994], [-7.864, 0.584, -4.994], [-4.718, 2.55, -4.994], [-4.718, 0.584, -4.994], [-1.573, 2.55, -4.994], [-1.573, 0.584, -4.994], [-4.718, 0.012, -3.178], [-4.718, 3.217, -3.178], [-1.573, 0.012, -3.178], [-1.573, 3.217, -3.178], [-7.864, 0.012, -3.178], [-7.864, 3.217, -3.178], [-6.291, 2.55, -2.27], [-6.291, 0.584, -2.27], [-3.145, 2.55, -2.27], [-3.145, 0.584, -2.27], [-9.436, 2.55, -2.27], [-9.436, 0.584, -2.27], [-3.145, 0.012, -0.454], [-3.145, 3.217, -0.454], [-9.436, 0.012, -0.454], [-9.436, 3.217, -0.454], [-6.291, 0.012, -0.454], [-6.291, 3.217, -0.454], [-4.718, 2.55, 0.454], [-4.718, 0.584, 0.454], [-1.573, 2.55, 0.454], [-1.573, 0.584, 0.454], [-7.864, 2.55, 0.454], [-7.864, 0.584, 0.454], [-1.573, 0.012, 2.27], [-1.573, 3.217, 2.27], [-7.864, 0.012, 2.27], [-7.864, 3.217, 2.27], [-4.718, 0.012, 2.27], [-4.718, 3.217, 2.27], [-3.145, 2.55, 3.178], [-3.145, 0.584, 3.178], [-9.436, 2.55, 3.178], [-9.436, 0.584, 3.178], [-6.291, 2.55, 3.178], [-6.291, 0.584, 3.178], [-9.436, 0.012, 4.994], [-9.436, 3.217, 4.994], [-6.291, 0.012, 4.994], [-6.291, 3.217, 4.994], [-3.145, 0.012, 4.994], [-3.145, 3.217, 4.994], [-1.576, 2.554, 5.904], [-1.578, 0.592, 5.891], [-7.858, 2.552, 5.918], [-7.856, 0.585, 5.906], [-4.724, 2.549, 5.891], [-4.722, 0.591, 5.893], [-4.746, 3.23, 7.68], [-1.598, 5.117, 7.706], [-4.735, 5.118, 7.711], [-7.844, 5.101, 7.727], [-1.588, 3.222, 7.723], [-7.854, 3.202, 7.748], [-9.446, 0.573, 8.565], [-3.174, 0.628, 8.604], [-0.02, 2.522, 8.613], [-3.189, 2.578, 8.606], [-6.257, 2.553, 8.665], [-6.274, 0.582, 8.675], [-9.427, 5.067, 10.344], [-3.321, 3.302, 10.351], [-9.416, 3.151, 10.44], [-3.243, 0.091, 10.42], [-6.227, 3.199, 10.506], [-6.27, 5.084, 10.523], [-7.821, 2.464, 11.22], [-7.921, 0.484, 11.24], [-1.578, 0.196, 11.28], [-1.673, 3.285, 11.342], [-4.644, 2.594, 11.556], [-4.722, 0.638, 11.542], [-2.389, 2.511, 12.783], [-7.419, 2.182, 13.024], [-1.71, 0.954, 12.954], [-8.097, 0.565, 13.111], [-4.93, 3.43, 13.341], [-4.531, 0.094, 13.395], [-0.264, 3.675, 13.754], [-0.191, 1.017, 13.853], [-2.859, 5.199, 13.945], [-7.157, 4.542, 14.038], [-6.501, 2.833, 14.312], [-5.284, 1.217, 14.641], [-0.739, 3.65, 14.775], [-7.468, 1.862, 15.792], [-4.446, 2.916, 15.603], [-0.096, 1.908, 15.798], [-1.891, 5.095, 15.758], [-6.462, 0.01, 15.827], [-2.235, 1.867, 16.215], [-3.616, 4.502, 16.38], [-8.014, 4.262, 16.468], [-4.935, 2.785, 17.504], [-0.18, 2.685, 17.559], [-5.721, 5.38, 17.572], [-0.92, 5.313, 17.466], [-6.494, 1.869, 18.254], [-1.779, 1.844, 18.232], [-8.804, 4.369, 18.19], [-4.175, 4.422, 18.258], [-7.253, 3.507, 18.887], [-2.539, 3.554, 18.851], [-8.066, 0.955, 18.927], [-3.441, 1.029, 18.895], [-4.96, 4.503, 20.097], [-0.186, 4.501, 20.017], [-5.796, 1.946, 20.119], [-1.022, 1.951, 20.05], [-6.578, 3.679, 20.79], [-1.79, 3.632, 20.665], [-8.86, 1.063, 20.756], [-4.16, 1.024, 20.784], [-7.302, 5.269, 21.532], [-2.487, 5.338, 21.328], [-8.101, 2.715, 21.553], [-3.406, 2.746, 21.4]]}}, {"contact_face": "(210)", "contact_strains_percent": [1.9, 1.6], "area_angstrom2": 64.1, "formula": "Al36Ga37N67O55Rh25", "electron_barrier_eV": 2.31, "hole_barrier_eV": 1.87, "interface_energy_J_per_m2": -0.84, "rough_electron_barrier_at_the_opposite_face_eV": 1.46, "k_mesh": [4, 4, 1], "largest_force_eV_per_angstrom": 0.069, "relaxation_settled": true, "thickest_mixed_layer_angstrom": 2.4, "contact_atoms": 80, "contact_atoms_over_3.6_angstrom_from_the_semiconductors": 47, "structure_from_the_learned_potential": {"lattice_angstrom": [[6.291, 0.0, 0.0], [0.0, 10.195, 0.0], [2.277, 1.459, 38.016]], "species": ["O", "O", "O", "O", "Rh", "Rh", "O", "O", "O", "O", "Rh", "Rh", "Al", "O", "O", "O", "Rh", "O", "O", "Al", "N", "Ga", "Al", "Al", "O", "O", "Ga", "N", "Ga", "N", "Ga", "Ga", "N", "N", "N", "N", "Al", "N", "Al", "Al", "Al", "N", "N", "N", "N", "Ga", "N", "Ga", "Ga", "Ga", "Al", "N", "Al", "N", "Al", "N", "Al", "N", "Ga", "N", "Ga", "N", "Ga", "N", "Ga", "N", "Al", "N", "Al", "N", "Al", "N", "Al", "N", "Ga", "N", "Ga", "N", "Ga", "N", "Ga", "N", "Al", "N", "Al", "N", "Al", "N", "Al", "N", "Ga", "N", "Ga", "N", "Ga", "N", "Ga", "N", "Al", "N", "Al", "N", "Al", "N", "Al", "N", "Ga", "N", "Ga", "N", "Ga", "N", "Ga", "N", "Al", "N", "Al", "N", "Al", "N", "Al", "N", "Ga", "N", "Ga", "N", "Ga", "N", "Ga", "N", "Al", "Al", "Al", "Al", "N", "N", "N", "N", "N", "N", "Ga", "Ga", "N", "N", "Ga", "Ga", "Al", "Al", "N", "N", "N", "N", "Al", "Al", "O", "O", "N", "N", "Ga", "Ga", "Ga", "Ga", "O", "O", "O", "O", "Rh", "Rh", "O", "O", "Rh", "Rh", "O", "O", "O", "O", "Rh", "Rh", "O", "O", "O", "O", "Rh", "Rh", "O", "O", "O", "O", "Rh", "Rh", "O", "O", "O", "O", "Rh", "Rh", "O", "O", "O", "O", "Rh", "Rh", "O", "O", "O", "O", "Rh", "Rh", "O", "O", "O", "O", "Rh", "Rh", "O", "O", "O", "O", "Rh", "Rh"], "cartesian_positions_angstrom": [[3.643, 6.098, -15.289], [2.044, 1.531, -14.845], [5.093, 1.441, -14.886], [0.515, 6.245, -14.894], [2.115, 4.913, -14.866], [5.2, 4.929, -14.786], [3.665, 3.759, -14.543], [5.162, 8.196, -14.481], [2.011, 8.356, -14.483], [0.502, 3.81, -14.338], [0.377, 1.964, -13.954], [3.676, 2.037, -13.716], [1.312, 7.122, -13.484], [0.283, 0.229, -12.88], [3.6, 0.203, -12.94], [2.252, 5.734, -12.961], [5.098, 9.121, -12.777], [5.021, 5.249, -12.801], [0.392, 7.573, -11.989], [3.421, 5.027, -11.814], [3.211, 3.152, -11.596], [6.243, 5.428, -11.441], [0.112, 0.839, -11.255], [3.145, 10.188, -11.261], [0.043, 2.692, -11.237], [3.061, 8.36, -11.22], [4.582, 7.622, -10.413], [4.761, 0.524, -10.416], [4.606, 2.574, -10.451], [1.561, 5.569, -10.416], [1.778, 2.697, -10.438], [1.576, 7.483, -10.443], [1.699, 0.665, -10.366], [4.602, 5.741, -10.383], [4.729, 8.314, -8.663], [1.54, 8.303, -8.709], [4.751, 10.2, -8.595], [4.711, 3.213, -8.656], [1.596, 10.212, -8.608], [4.683, 5.112, -8.604], [1.554, 5.084, -8.603], [1.599, 3.209, -8.617], [3.172, 0.566, -7.708], [0.023, 0.581, -7.717], [6.267, 5.672, -7.714], [3.123, 7.637, -7.722], [3.119, 5.69, -7.707], [6.298, 2.544, -7.734], [-0.001, 7.623, -7.717], [3.157, 2.534, -7.69], [3.15, 0.008, -5.884], [3.142, 8.31, -5.928], [3.142, 5.109, -5.885], [3.149, 3.215, -5.904], [0.004, 0.012, -5.889], [-0.0, 8.312, -5.925], [-0.003, 5.102, -5.89], [-0.001, 3.208, -5.923], [1.573, 7.647, -4.994], [1.573, 5.681, -4.994], [1.573, 2.55, -4.994], [1.573, 0.584, -4.994], [4.718, 7.647, -4.994], [4.718, 5.681, -4.994], [4.718, 2.55, -4.994], [4.718, 0.584, -4.994], [4.718, 0.012, -3.178], [4.718, 8.314, -3.178], [4.718, 5.109, -3.178], [4.718, 3.217, -3.178], [1.573, 0.012, -3.178], [1.573, 8.314, -3.178], [1.573, 5.109, -3.178], [1.573, 3.217, -3.178], [3.145, 7.647, -2.27], [3.145, 5.681, -2.27], [3.145, 2.55, -2.27], [3.145, 0.584, -2.27], [0.0, 7.647, -2.27], [0.0, 5.681, -2.27], [0.0, 2.55, -2.27], [0.0, 0.584, -2.27], [0.0, 0.012, -0.454], [0.0, 8.314, -0.454], [0.0, 5.109, -0.454], [0.0, 3.217, -0.454], [3.145, 0.012, -0.454], [3.145, 8.314, -0.454], [3.145, 5.109, -0.454], [3.145, 3.217, -0.454], [4.718, 7.647, 0.454], [4.718, 5.681, 0.454], [4.718, 2.55, 0.454], [4.718, 0.584, 0.454], [1.573, 7.647, 0.454], [1.573, 5.681, 0.454], [1.573, 2.55, 0.454], [1.573, 0.584, 0.454], [1.573, 0.012, 2.27], [1.573, 8.314, 2.27], [1.573, 5.109, 2.27], [1.573, 3.217, 2.27], [4.718, 0.012, 2.27], [4.718, 8.314, 2.27], [4.718, 5.109, 2.27], [4.718, 3.217, 2.27], [0.0, 7.647, 3.178], [0.0, 5.681, 3.178], [0.0, 2.55, 3.178], [0.0, 0.584, 3.178], [3.145, 7.647, 3.178], [3.145, 5.681, 3.178], [3.145, 2.55, 3.178], [3.145, 0.584, 3.178], [3.145, 0.012, 4.994], [3.145, 8.314, 4.994], [3.145, 5.109, 4.994], [3.145, 3.217, 4.994], [0.0, 0.012, 4.994], [0.0, 8.314, 4.994], [0.0, 5.109, 4.994], [0.0, 3.217, 4.994], [1.579, 7.645, 5.902], [1.567, 5.682, 5.908], [1.57, 2.558, 5.903], [1.574, 0.592, 5.883], [4.724, 7.645, 5.902], [4.712, 5.682, 5.908], [4.715, 2.558, 5.903], [4.72, 0.592, 5.883], [1.591, 10.208, 7.682], [4.737, 10.208, 7.682], [1.542, 5.121, 7.736], [4.687, 5.12, 7.736], [1.622, 8.311, 7.722], [4.768, 8.311, 7.722], [4.687, 3.224, 7.729], [1.542, 3.224, 7.729], [0.016, 0.602, 8.561], [3.162, 0.601, 8.561], [3.112, 2.557, 8.623], [6.258, 2.557, 8.623], [3.108, 5.68, 8.651], [6.254, 5.68, 8.652], [3.204, 7.643, 8.633], [0.058, 7.643, 8.634], [0.055, 10.235, 10.352], [3.2, 10.235, 10.352], [0.183, 8.387, 10.449], [3.328, 8.387, 10.449], [3.059, 3.177, 10.484], [6.205, 3.178, 10.484], [3.036, 5.087, 10.499], [6.181, 5.087, 10.499], [1.619, 0.649, 11.031], [4.764, 0.649, 11.031], [1.443, 5.699, 11.296], [4.588, 5.699, 11.295], [1.786, 7.617, 11.304], [4.932, 7.617, 11.304], [1.491, 2.56, 11.374], [4.636, 2.56, 11.374], [2.649, 7.36, 12.999], [5.794, 7.361, 13.0], [1.212, 2.642, 13.164], [4.357, 2.643, 13.164], [1.167, 6.055, 13.385], [4.313, 6.055, 13.384], [5.882, 4.891, 13.752], [2.737, 4.892, 13.752], [2.753, 3.039, 14.38], [5.898, 3.038, 14.38], [2.75, 1.126, 14.838], [5.895, 1.126, 14.838], [4.29, 6.809, 15.192], [1.145, 6.808, 15.193], [4.317, 10.248, 15.446], [1.172, 10.248, 15.445], [4.329, 3.382, 15.544], [1.183, 3.382, 15.545], [2.739, 9.075, 15.774], [5.885, 9.075, 15.775], [5.872, 7.199, 16.336], [2.728, 7.2, 16.336], [5.888, 5.31, 16.834], [2.742, 5.311, 16.835], [1.165, 0.915, 17.138], [4.311, 0.918, 17.139], [1.177, 4.192, 17.318], [4.324, 4.192, 17.318], [1.154, 7.553, 17.512], [4.301, 7.555, 17.511], [5.891, 3.085, 17.832], [2.747, 3.085, 17.83], [5.88, 1.191, 18.328], [2.74, 1.193, 18.326], [5.874, 9.492, 18.784], [2.73, 9.494, 18.789], [1.17, 5.008, 19.077], [4.318, 5.001, 19.075], [1.152, 8.371, 19.279], [4.302, 8.372, 19.278], [1.165, 1.514, 19.502], [4.307, 1.522, 19.521], [5.874, 7.246, 19.754], [2.736, 7.247, 19.742], [5.892, 5.356, 20.245], [2.74, 5.36, 20.237], [5.878, 3.47, 20.817], [2.727, 3.483, 20.835], [1.146, 9.18, 21.055], [4.294, 9.162, 21.065], [1.14, 2.316, 21.254], [4.314, 2.332, 21.31], [1.208, 5.776, 21.38], [4.303, 5.688, 21.374], [5.87, 1.171, 21.761], [2.72, 1.225, 21.762], [5.873, 9.474, 22.252], [2.716, 9.557, 22.207]]}, "structure_relaxed_in_r2scan": {"lattice_angstrom": [[6.291, 0.0, 0.0], [0.0, 10.195, 0.0], [2.241, 1.536, 38.067]], "species": ["O", "O", "O", "O", "Rh", "Rh", "O", "O", "O", "O", "Rh", "Rh", "Al", "O", "O", "O", "Rh", "O", "O", "Al", "N", "Ga", "Al", "Al", "O", "O", "Ga", "N", "Ga", "N", "Ga", "Ga", "N", "N", "N", "N", "Al", "N", "Al", "Al", "Al", "N", "N", "N", "N", "Ga", "N", "Ga", "Ga", "Ga", "Al", "N", "Al", "N", "Al", "N", "Al", "N", "Ga", "N", "Ga", "N", "Ga", "N", "Ga", "N", "Al", "N", "Al", "N", "Al", "N", "Al", "N", "Ga", "N", "Ga", "N", "Ga", "N", "Ga", "N", "Al", "N", "Al", "N", "Al", "N", "Al", "N", "Ga", "N", "Ga", "N", "Ga", "N", "Ga", "N", "Al", "N", "Al", "N", "Al", "N", "Al", "N", "Ga", "N", "Ga", "N", "Ga", "N", "Ga", "N", "Al", "N", "Al", "N", "Al", "N", "Al", "N", "Ga", "N", "Ga", "N", "Ga", "N", "Ga", "N", "Al", "Al", "Al", "Al", "N", "N", "N", "N", "N", "N", "Ga", "Ga", "N", "N", "Ga", "Ga", "Al", "Al", "N", "N", "N", "N", "Al", "Al", "O", "O", "N", "N", "Ga", "Ga", "Ga", "Ga", "O", "O", "O", "O", "Rh", "Rh", "O", "O", "Rh", "Rh", "O", "O", "O", "O", "Rh", "Rh", "O", "O", "O", "O", "Rh", "Rh", "O", "O", "O", "O", "Rh", "Rh", "O", "O", "O", "O", "Rh", "Rh", "O", "O", "O", "O", "Rh", "Rh", "O", "O", "O", "O", "Rh", "Rh", "O", "O", "O", "O", "Rh", "Rh", "O", "O", "O", "O", "Rh", "Rh"], "cartesian_positions_angstrom": [[3.693, 5.966, -15.243], [2.081, 1.288, -14.844], [5.132, 1.241, -14.937], [0.579, 6.097, -14.928], [2.167, 4.761, -14.893], [5.256, 4.791, -14.83], [3.718, 3.605, -14.574], [5.218, 8.08, -14.584], [2.074, 8.234, -14.559], [0.543, 3.625, -14.476], [0.4, 1.801, -14.01], [3.738, 1.889, -13.757], [1.403, 6.991, -13.551], [0.338, 0.137, -12.84], [3.726, 0.077, -12.943], [2.282, 5.595, -12.969], [5.198, 8.967, -12.8], [5.095, 5.119, -12.83], [0.461, 7.47, -12.095], [3.51, 4.958, -11.858], [3.243, 3.128, -11.556], [6.273, 5.442, -11.472], [0.104, 0.81, -11.247], [3.19, 10.183, -11.272], [0.066, 2.67, -11.227], [3.03, 8.376, -11.17], [4.625, 7.675, -10.489], [4.754, 0.584, -10.36], [4.634, 2.573, -10.43], [1.531, 5.584, -10.392], [1.793, 2.683, -10.445], [1.579, 7.475, -10.462], [1.718, 0.661, -10.367], [4.616, 5.772, -10.417], [4.725, 8.316, -8.672], [1.527, 8.304, -8.704], [4.75, 10.208, -8.588], [4.721, 3.242, -8.633], [1.599, 10.214, -8.621], [4.682, 5.14, -8.636], [1.548, 5.09, -8.608], [1.602, 3.213, -8.607], [3.169, 0.575, -7.691], [0.029, 0.589, -7.704], [6.262, 5.681, -7.705], [3.123, 7.644, -7.748], [3.118, 5.697, -7.706], [6.302, 2.553, -7.737], [-0.011, 7.63, -7.728], [3.163, 2.543, -7.698], [3.148, 0.007, -5.89], [3.142, 8.306, -5.93], [3.143, 5.113, -5.898], [3.149, 3.216, -5.897], [0.005, 0.012, -5.895], [-0.001, 8.31, -5.918], [-0.006, 5.104, -5.898], [0.001, 3.208, -5.913], [1.573, 7.647, -4.994], [1.573, 5.681, -4.994], [1.573, 2.55, -4.994], [1.573, 0.584, -4.994], [4.718, 7.647, -4.994], [4.718, 5.681, -4.994], [4.718, 2.55, -4.994], [4.718, 0.584, -4.994], [4.718, 0.012, -3.178], [4.718, 8.314, -3.178], [4.718, 5.109, -3.178], [4.718, 3.217, -3.178], [1.573, 0.012, -3.178], [1.573, 8.314, -3.178], [1.573, 5.109, -3.178], [1.573, 3.217, -3.178], [3.145, 7.647, -2.27], [3.145, 5.681, -2.27], [3.145, 2.55, -2.27], [3.145, 0.584, -2.27], [0.0, 7.647, -2.27], [0.0, 5.681, -2.27], [0.0, 2.55, -2.27], [0.0, 0.584, -2.27], [0.0, 0.012, -0.454], [0.0, 8.314, -0.454], [0.0, 5.109, -0.454], [0.0, 3.217, -0.454], [3.145, 0.012, -0.454], [3.145, 8.314, -0.454], [3.145, 5.109, -0.454], [3.145, 3.217, -0.454], [4.718, 7.647, 0.454], [4.718, 5.681, 0.454], [4.718, 2.55, 0.454], [4.718, 0.584, 0.454], [1.573, 7.647, 0.454], [1.573, 5.681, 0.454], [1.573, 2.55, 0.454], [1.573, 0.584, 0.454], [1.573, 0.012, 2.27], [1.573, 8.314, 2.27], [1.573, 5.109, 2.27], [1.573, 3.217, 2.27], [4.718, 0.012, 2.27], [4.718, 8.314, 2.27], [4.718, 5.109, 2.27], [4.718, 3.217, 2.27], [0.0, 7.647, 3.178], [0.0, 5.681, 3.178], [0.0, 2.55, 3.178], [0.0, 0.584, 3.178], [3.145, 7.647, 3.178], [3.145, 5.681, 3.178], [3.145, 2.55, 3.178], [3.145, 0.584, 3.178], [3.145, 0.012, 4.994], [3.145, 8.314, 4.994], [3.145, 5.109, 4.994], [3.145, 3.217, 4.994], [0.0, 0.012, 4.994], [0.0, 8.314, 4.994], [0.0, 5.109, 4.994], [0.0, 3.217, 4.994], [1.578, 7.644, 5.905], [1.568, 5.684, 5.901], [1.569, 2.557, 5.909], [1.574, 0.594, 5.88], [4.724, 7.644, 5.905], [4.713, 5.684, 5.901], [4.715, 2.557, 5.909], [4.72, 0.594, 5.88], [1.589, 10.209, 7.683], [4.734, 10.209, 7.683], [1.542, 5.122, 7.732], [4.687, 5.122, 7.732], [1.62, 8.312, 7.72], [4.766, 8.312, 7.72], [4.687, 3.225, 7.729], [1.542, 3.225, 7.729], [0.014, 0.603, 8.556], [3.16, 0.603, 8.556], [3.112, 2.557, 8.63], [6.258, 2.557, 8.63], [3.109, 5.685, 8.635], [6.255, 5.685, 8.635], [3.2, 7.646, 8.64], [0.055, 7.646, 8.64], [0.05, 10.239, 10.354], [3.196, 10.24, 10.354], [0.183, 8.393, 10.45], [3.329, 8.393, 10.45], [3.06, 3.181, 10.484], [6.205, 3.18, 10.484], [3.041, 5.094, 10.488], [6.186, 5.094, 10.488], [1.616, 0.656, 11.018], [4.762, 0.656, 11.018], [1.45, 5.712, 11.254], [4.596, 5.712, 11.255], [1.784, 7.622, 11.313], [4.929, 7.622, 11.313], [1.49, 2.57, 11.385], [4.635, 2.57, 11.385], [2.677, 7.356, 13.004], [5.823, 7.353, 13.003], [1.219, 2.625, 13.175], [4.364, 2.626, 13.176], [1.187, 6.047, 13.37], [4.331, 6.048, 13.37], [5.902, 4.884, 13.708], [2.757, 4.882, 13.709], [2.763, 3.056, 14.382], [5.909, 3.057, 14.382], [2.766, 1.163, 14.88], [5.912, 1.164, 14.88], [4.302, 6.762, 15.197], [1.157, 6.761, 15.195], [4.334, 10.254, 15.431], [1.188, 10.253, 15.429], [4.337, 3.447, 15.522], [1.193, 3.45, 15.524], [2.754, 9.064, 15.686], [5.899, 9.063, 15.686], [5.886, 7.2, 16.317], [2.74, 7.202, 16.318], [5.898, 5.324, 16.911], [2.754, 5.323, 16.91], [1.176, 0.866, 17.148], [4.32, 0.868, 17.152], [1.187, 4.178, 17.325], [4.334, 4.178, 17.322], [1.168, 7.619, 17.456], [4.314, 7.618, 17.453], [5.902, 3.04, 17.749], [2.757, 3.04, 17.751], [5.888, 1.169, 18.323], [2.751, 1.171, 18.328], [5.883, 9.478, 18.839], [2.74, 9.481, 18.845], [1.18, 4.893, 19.121], [4.327, 4.888, 19.116], [1.165, 8.327, 19.26], [4.31, 8.325, 19.261], [1.174, 1.55, 19.463], [4.314, 1.561, 19.495], [5.886, 7.171, 19.666], [2.743, 7.172, 19.665], [5.901, 5.296, 20.252], [2.75, 5.293, 20.252], [5.884, 3.425, 20.887], [2.74, 3.438, 20.918], [1.167, 9.046, 21.065], [4.31, 9.032, 21.073], [1.151, 2.252, 21.257], [4.322, 2.274, 21.332], [1.208, 5.758, 21.371], [4.323, 5.693, 21.365], [5.88, 1.076, 21.693], [2.73, 1.127, 21.692], [5.896, 9.386, 22.244], [2.736, 9.467, 22.198]]}}], "notes_on_the_results": {"notes": ["in all of its cells the two crystals have mixed, so the interface isn't abrupt: the barrier there is that of the mixed layer found, and not of the contact's own crystal and face, and the interface energy includes the heat of that reaction, as far as this thin cell and short search let it go", "the search could add or remove atoms at the chemical potentials given, as if from a reservoir, and the interface energy includes what that gained; had the two crystals been their only source, with pure elements left over or the alloy's proportions shifted, the same cells would give 0.33 J/m², or less if those elements reacted in turn"]}, "run_times": ["structure search with the learned potential PET-MAD, 5 runs (154 to 220 atoms): 565 to 978 s each on 16 vCPUs (AMD EPYC, Intel Xeon).", "r²SCAN relaxation in our DFT code, 3 runs (154 to 220 atoms): 224 to 524 s each on 16 vCPUs (Intel Xeon).", "r²SCAN single point in our DFT code (154 atoms): 1,132 s on 16 vCPUs (Intel Xeon).", "r²SCAN single point in our DFT code, 2 runs (174 to 220 atoms): 254 to 281 s each on 16 vCPUs (AMD EPYC, Intel Xeon)."]}